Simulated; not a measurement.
{"formula": "Ba3(AsO4)2", "space_group": "R-3m", "property": "point defect", "of": {"defect": "interstitial As"}, "method": {"name": "HSE06 supercell at one k-point, with the atoms held where r²SCAN left them after a search in PBEsol, and corrected for its size", "program": "VASP 6.6.1, with our DFT code for the band gap and the permittivities, and pydefect 0.10.1 for the correction", "known_error": "This sort of defect wasn't checked systematically, but donors' levels deeper than 0.1 eV were 0.3 eV from measured ones on average, and anion vacancies' 0.5 eV."}, "notes": ["Charges from +3 to −3 were calculated, in a supercell of 52 atoms whose images lie 9.7 Å apart. There, at one mean-value k-point, away from Γ, VASP relaxed 23 defect structures with PBEsol, and then, with r²SCAN, the best at each charge that the defect held. A relaxation stops, often at its first step in the second functional, once it is predicted to gain under 4 meV more in the first or 8 meV in the second, and that gain is counted. One that runs out of steps may have up to 50 meV left. The size correction (after Kumagai and Oba) uses a static permittivity of 10 to 23 by axis.", "Only its likeliest places were calculated, so a lower one may have been missed. Only the nearest neighbours are listed, so longer bonds may be left out.", "The remaining notes are on the crystal's structure and ground state.", "The gap in r²SCAN is typically 20 to 30% too narrow, by our tests."], "caution": "Some of these results are doubtful; see the notes after them.", "structure": {"cell": {"a": 5.783, "c": 21.291}, "sites": [["Ba", "3a", 0, 0, 0], ["Ba", "6c", 0, 0, 0.2061], ["As", "6c", 0, 0, 0.4071], ["O", "6c", 0, 0, 0.3279], ["O", "18h", 0.1595, 0.8405, 0.5659]], "relaxed_in": "r²SCAN", "starting_structure": "a measured one from the Crystallography Open Database"}, "values": {"host_band_gap_eV": 6.28, "stable_charges": null, "transition_levels": [{"charges": "+3/+1", "above_valence_band_eV": 2.55, "below_conduction_band_eV": 3.73}, {"charges": "+1/-1", "above_valence_band_eV": 3.58, "below_conduction_band_eV": 2.7}, {"charges": "-1/-3", "above_valence_band_eV": 4.84, "below_conduction_band_eV": 1.44}]}, "ground_state": {"method": "r²SCAN", "program": "our DFT code", "energy_above_hull_meV_per_atom": 0, "magnetic_order": "none"}, "notes_on_the_results": {"notes": ["VASP then ran HSE06 on seven of the defect's structures and on the perfect cell, with the atoms held. Those are the states that were stable in r²SCAN or might become so, and the hybrid hasn't tested any other charge. The valence-band top is the perfect cell's highest level, moved by r²SCAN's step from its k-point to the true top, and the gap of 6.3 eV is HSE06's by our DFT code.", "The study in r²SCAN has these doubts. A separate search, for the crystal's doping limits, found this defect lower, with a formation energy at the valence-band top of −6.32 eV at a charge of +5 and −5.13 eV at +4. So which charges are stable isn't settled, nor is any level or energy that this undercuts. The hybrid ran only on its structures, so a level beside a charge of +5 and +4 isn't settled here either.", "As the Fermi level rises through the gap, the defect's charge seems to go from +3 to +1, then −1, then −3. (+3/+1) lies 2.55 eV above the valence-band top and 3.73 eV below the conduction-band bottom. It takes more than one electron at once (negative U), and there the charge +2 lies 0.41 eV higher. (+1/−1) lies 3.58 eV above the valence-band top and 2.70 eV below the conduction-band bottom. It takes more than one electron at once, but there the charge 0 lies 0.10 eV higher, so near that a negative U isn't shown. (−1/−3) lies 4.84 eV above the valence-band top and 1.44 eV below the conduction-band bottom. It takes more than one electron at once (negative U), and there the charge −2 lies 0.48 eV higher.", "Counting from the valence-band top, the study from r²SCAN's energies, in the same gap, has (+3/+1) at 2.48 eV; (+1/−1) at 3.54 eV; (−1/−3) at 4.83 eV.", "At a charge of +3, it has 4 O at 1.81 to 2.20 Å, and one Ba atom has moved 1.0 Å away from it. At a charge of +1, it has 3 O at 1.73 to 1.86 Å, and one As atom has moved 1.2 Å away from it. At a charge of −1, it has 1 O at 1.83 Å, and one O atom has moved 1.9 Å away from it. At a charge of −3, it has 2 As at 2.23 to 2.95 Å and 2 Ba at 2.97 to 3.00 Å, and one O atom has moved 1.8 Å away from it.", "At a charge of +3 at least one starting structure didn't settle, or rearranged the whole cell, and is left out. The search stops at a charge of +3, though the defect has more electrons to lose. So a level may be missing where the Fermi level is low.", "HSE06 often makes so wide a gap too narrow, by a few tenths of an eV or, in the widest, by over 2 eV, so levels may lie further from one edge or both than is given, and one just inside the true gap may be missed."]}, "run_times": {"this_property": ["Our DFT code, r²SCAN single point (13 atoms, 4×4×4 k-mesh): 7 s on 4 vCPUs (AMD EPYC).", "Our DFT code, HSE06 single point with band energies (13 atoms, 25 k-points, bands at 1 k-point): 20 s on 16 vCPUs (AMD EPYC).", "Our DFT code, r²SCAN single point with band energies (13 atoms, 108 k-points, bands at 4 k-points): 11 s on 4 vCPUs (AMD EPYC).", "Our DFT code, r²SCAN DFPT Γ-point phonons, permittivity and Born charges with their ground state (13 atoms, 4×4×4 k-mesh, further k-points of its own for the field's response): 24 s on 16 vCPUs (AMD EPYC).", "pydefect, finite-size charge corrections, 33 runs: 2 to 4 s each on 4 vCPUs, summing to 89 s.", "Its runs, timed or not, include those on the perfect crystal, and the semilocal search for the defect's structures."]}}